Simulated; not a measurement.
{"material": "Au₃In on GaN(10-10)", "family": "contacts to nitride semiconductors", "design": {"semiconductor": "GaN", "face": "(10-10)", "contact": "Au3In"}, "name": "Au₃In on GaN(10-10)", "semiconductor": "GaN", "semiconductor_face": "(10-10)", "contact": "Au3In", "contact_structure": "relaxed from COD 1510500", "contact_space_group": "Pmmn", "spin": "none, so any magnetic order is left out", "terminating_element": null, "segregated_element": null, "method": "Periodic cells of alternating semiconductor and contact, each with two interfaces and its own orientation of the contact, which takes the strain. The learned potential PET-MAD chose each cell's endings and arrangement. Our DFT code then relaxed all but the semiconductor's middle in r²SCAN (PAW, 480 eV). A barrier joins r²SCAN's Fermi level to the bulk's HSE06 band edges through the electrostatic potential in that middle, with spin–orbit coupling in the valence edge. It and the interface energy are means of the cell's two interfaces. The interface energy is against the bulk semiconductor and the strained contact, whose strain energy is the learned potential's, at the chemical potentials given, which are in the middle of any range that is left free, and against the pure element for any added atoms. That with no reservoir has each cell at the potentials that favour it least, of those that the two crystals allow. A relaxation has settled once its forces are under 0.12 eV/Å and the next step promises under 0.03 eV, or once they are under 0.35 eV/Å and two steps have gained under 0.03 eV.", "check_against_measurements": {"summary": "This method failed its comparison with measurements on such contacts. Against published electron barriers of 13 contacts on GaN and AlN, it was 1.16 eV off (root mean square), though studies of n-type and p-type layers differ by more than that among themselves. Within one study, the difference between two contacts was 1.00 eV off, which is worse than the 0.42 eV of predicting none. AlGaN₂, BN, most compounds and interface energies are unchecked. That comparison came before the search was made to favour stoichiometric faces, and a rerun of most of its cases was still worse than predicting none. The calculated gaps of GaN and AlN are 3.15 and 5.61 eV, against a measured 3.43 (Liu et al., MRS Proceedings) and 6.02 (Physical Review B 82, 075208, 2010). So these values are this method's, and aren't known to be a real contact's.", "properties": {}}, "notes": ["every interface is clean and at 0 K; the search lets the outer 3 to 4 Å of each crystal mix, which for a reactive metal can take up most or all of the contact, as that may be only 11 Å thick", "the search is short and can miss the lowest arrangement, and the barriers have no image lowering or band bending", "the k-mesh is shifted to leave out the zone's centre, so states at a band's very edge aren't sampled; a negative barrier means that the Fermi level lies in the band, and its size is rough", "VASP supplied the band edges' small steps from the k-mesh to the true extrema, and the spin–orbit shift", "in choosing the cells, any more or less N than a stoichiometric face has was priced at whichever end of the semiconductor's range of chemical potentials favours it least"], "electron_barrier_eV": 1.25, "hole_barrier_eV": 1.91, "hse06_band_gap_eV": 3.15, "interface_energy_J_per_m2": 1.1, "interface_energy_with_no_reservoir_J_per_m2": 1.26, "values_are": "means over the cells", "cells_without_a_result": 0, "barrier_standard_error_eV": 0.19, "barrier_standard_error_is": "from the 0.27 eV by which such a contact's cells usually scatter", "chemical_potentials_against_the_elements_eV": {"Ga": -0.65, "N": -0.65, "Au": -0.1, "In": -0.29}, "cells": [{"contact_face": "(010)", "contact_strains_percent": [1.1, 0.7], "area_angstrom2": 49.7, "formula": "Au26Ga48In12N48", "electron_barrier_eV": 1.08, "hole_barrier_eV": 2.07, "interface_energy_J_per_m2": 1.02, "k_mesh": [6, 4, 1], "largest_force_eV_per_angstrom": 0.07, "relaxation_settled": true, "thickest_mixed_layer_angstrom": 0.0, "contact_atoms": 38, "contact_atoms_over_3.6_angstrom_from_the_semiconductors": 26, "structure_from_the_learned_potential": {"lattice_angstrom": [[0.0, 5.194, 0.0], [-9.565, 0.0, 0.0], [-0.272, -2.584, 37.175]], "species": ["In", "In", "Au", "Au", "Au", "Au", "Au", "Au", "Au", "Au", "In", "In", "In", "Ga", "Ga", "Ga", "N", "N", "N", "N", "N", "N", "Ga", "Ga", "Ga", "Ga", "Ga", "Ga", "N", "N", "N", "N", "N", "N", "Ga", "Ga", "Ga", "Ga", "N", "Ga", "N", "Ga", "N", "Ga", "N", "Ga", "N", "Ga", "N", "Ga", "N", "Ga", "N", "Ga", "N", "Ga", "N", "Ga", "N", "Ga", "N", "Ga", "N", "Ga", "N", "Ga", "N", "Ga", "N", "Ga", "N", "Ga", "N", "Ga", "N", "Ga", "N", "Ga", "N", "Ga", "N", "Ga", "N", "Ga", "N", "Ga", "Ga", "Ga", "N", "N", "N", "N", "N", "Ga", "N", "Ga", "Ga", "Ga", "Ga", "Ga", "N", "N", "N", "N", "N", "Ga", "Ga", "N", "Ga", "In", "In", "In", "Au", "Au", "Au", "Au", "Au", "Au", "Au", "Au", "In", "In", "Au", "Au", "Au", "Au", "In", "In", "Au", "Au", "Au", "Au", "Au", "Au"], "cartesian_positions_angstrom": [[-7.956, 5.047, -15.594], [-3.017, 4.91, -15.577], [-5.456, 1.082, -15.524], [-0.662, 1.416, -15.576], [-6.027, 3.504, -14.417], [-3.112, 2.41, -14.332], [-0.547, 3.912, -14.169], [-8.662, 0.483, -12.581], [-2.772, 5.152, -12.561], [-5.674, 0.357, -12.523], [-7.857, 3.012, -12.331], [-1.355, 2.274, -12.12], [-4.639, 2.829, -12.121], [-1.65, 5.116, -10.157], [-7.998, 5.204, -10.093], [-4.816, 5.202, -10.098], [-1.564, 3.181, -10.108], [-7.941, 3.272, -10.098], [-4.755, 3.258, -10.021], [-0.049, 0.63, -9.229], [-3.205, 0.629, -9.199], [-6.408, 0.664, -9.191], [-9.536, 2.59, -9.198], [-6.376, 2.611, -9.184], [-3.158, 2.575, -9.169], [-0.013, 5.182, -7.356], [-3.194, 5.182, -7.342], [-6.386, 5.191, -7.336], [-9.558, 3.227, -7.364], [-3.176, 3.228, -7.347], [-6.375, 3.239, -7.348], [-7.986, 0.639, -6.447], [-4.788, 0.638, -6.441], [-1.598, 0.635, -6.444], [-4.779, 2.596, -6.43], [-7.969, 2.597, -6.429], [-1.584, 2.592, -6.428], [-4.783, 0.0, -4.592], [-4.782, 3.238, -4.601], [-1.594, -0.001, -4.594], [-1.592, 3.237, -4.601], [-7.973, 0.001, -4.594], [-7.971, 3.238, -4.601], [-6.377, 2.599, -3.682], [-6.377, 0.642, -3.682], [-3.188, 2.599, -3.682], [-3.188, 0.642, -3.682], [0.0, 2.599, -3.682], [0.0, 0.642, -3.682], [-3.188, 0.002, -1.841], [-3.188, 3.239, -1.841], [0.0, 0.002, -1.841], [0.0, 3.239, -1.841], [-6.377, 0.002, -1.841], [-6.377, 3.239, -1.841], [-4.783, 2.599, -0.92], [-4.783, 0.642, -0.92], [-1.594, 2.599, -0.92], [-1.594, 0.642, -0.92], [-7.971, 2.599, -0.92], [-7.971, 0.642, -0.92], [-1.594, 0.002, 0.92], [-1.594, 3.239, 0.92], [-7.971, 0.002, 0.92], [-7.971, 3.239, 0.92], [-4.783, 0.002, 0.92], [-4.783, 3.239, 0.92], [-3.188, 2.599, 1.841], [-3.188, 0.642, 1.841], [0.0, 2.599, 1.841], [0.0, 0.642, 1.841], [-6.377, 2.599, 1.841], [-6.377, 0.642, 1.841], [0.0, 0.002, 3.682], [0.0, 3.239, 3.682], [-6.377, 0.002, 3.682], [-6.377, 3.239, 3.682], [-3.188, 0.002, 3.682], [-3.188, 3.239, 3.682], [-1.593, 2.599, 4.592], [-1.596, 0.643, 4.6], [-7.968, 2.6, 4.595], [-7.972, 0.644, 4.601], [-4.782, 2.598, 4.594], [-4.786, 0.642, 4.6], [-4.792, 5.195, 6.428], [-7.973, 5.2, 6.43], [-1.597, 5.2, 6.43], [-1.589, 3.242, 6.44], [-4.78, 3.239, 6.443], [-7.956, 3.243, 6.447], [-0.003, 0.65, 7.348], [-3.201, 0.64, 7.346], [-9.555, 2.603, 7.336], [-6.385, 0.639, 7.364], [-3.182, 2.594, 7.339], [-6.363, 2.594, 7.357], [-3.219, 5.186, 9.169], [0.0, 5.22, 9.185], [-6.406, 5.2, 9.199], [-9.536, 3.272, 9.19], [-3.173, 3.24, 9.194], [-6.329, 3.24, 9.23], [-1.622, 0.674, 10.022], [-8.001, 0.686, 10.098], [-1.564, 2.618, 10.094], [-7.946, 2.618, 10.093], [-4.812, 0.601, 10.108], [-4.726, 2.535, 10.156], [-1.74, 0.25, 12.12], [-5.03, 4.893, 12.124], [-8.075, 0.425, 12.332], [-0.676, 2.981, 12.513], [-3.563, 2.605, 12.54], [-7.277, 3.088, 12.582], [-5.772, 1.372, 14.169], [-3.248, 5.007, 14.339], [-0.339, 0.934, 14.409], [-5.697, 4.047, 15.58], [-0.888, 3.706, 15.527], [-3.328, 2.327, 15.568], [-7.96, 2.458, 15.585], [-5.685, 1.387, 17.109], [-0.931, 1.351, 17.161], [-8.115, 4.966, 16.972], [-3.281, 4.871, 17.167], [-5.788, 4.005, 18.585], [-0.83, 4.007, 18.58], [-8.089, 2.307, 18.593], [-3.307, 2.317, 18.584], [-8.068, 4.966, 20.206], [-3.333, 4.866, 20.013], [-5.677, 1.342, 20.012], [-0.934, 1.382, 20.067]]}, "structure_relaxed_in_r2scan": {"lattice_angstrom": [[0.0, 5.194, 0.0], [-9.565, 0.0, 0.0], [-0.29, -2.597, 37.111]], "species": ["In", "In", "Au", "Au", "Au", "Au", "Au", "Au", "Au", "Au", "In", "In", "In", "Ga", "Ga", "Ga", "N", "N", "N", "N", "N", "N", "Ga", "Ga", "Ga", "Ga", "Ga", "Ga", "N", "N", "N", "N", "N", "N", "Ga", "Ga", "Ga", "Ga", "N", "Ga", "N", "Ga", "N", "Ga", "N", "Ga", "N", "Ga", "N", "Ga", "N", "Ga", "N", "Ga", "N", "Ga", "N", "Ga", "N", "Ga", "N", "Ga", "N", "Ga", "N", "Ga", "N", "Ga", "N", "Ga", "N", "Ga", "N", "Ga", "N", "Ga", "N", "Ga", "N", "Ga", "N", "Ga", "N", "Ga", "N", "Ga", "Ga", "Ga", "N", "N", "N", "N", "N", "Ga", "N", "Ga", "Ga", "Ga", "Ga", "Ga", "N", "N", "N", "N", "N", "Ga", "Ga", "N", "Ga", "In", "In", "In", "Au", "Au", "Au", "Au", "Au", "Au", "Au", "Au", "In", "In", "Au", "Au", "Au", "Au", "In", "In", "Au", "Au", "Au", "Au", "Au", "Au"], "cartesian_positions_angstrom": [[-7.938, 5.099, -15.571], [-2.985, 4.931, -15.586], [-5.416, 1.076, -15.446], [-0.642, 1.45, -15.533], [-6.058, 3.499, -14.41], [-3.08, 2.428, -14.324], [-0.561, 3.967, -14.161], [-8.638, 0.488, -12.582], [-2.765, 5.182, -12.541], [-5.666, 0.36, -12.508], [-7.854, 3.025, -12.328], [-1.338, 2.292, -12.121], [-4.631, 2.848, -12.144], [-1.655, 5.131, -10.165], [-7.995, 5.209, -10.099], [-4.817, 5.206, -10.104], [-1.562, 3.194, -10.105], [-7.944, 3.278, -10.097], [-4.753, 3.258, -10.031], [-0.05, 0.636, -9.227], [-3.214, 0.633, -9.19], [-6.41, 0.666, -9.181], [-9.534, 2.596, -9.2], [-6.374, 2.614, -9.192], [-3.157, 2.581, -9.176], [-0.014, 5.186, -7.364], [-3.198, 5.184, -7.345], [-6.388, 5.193, -7.34], [-9.557, 3.233, -7.356], [-3.177, 3.232, -7.342], [-6.374, 3.242, -7.344], [-7.987, 0.642, -6.442], [-4.79, 0.641, -6.435], [-1.599, 0.637, -6.441], [-4.78, 2.597, -6.434], [-7.968, 2.598, -6.433], [-1.585, 2.593, -6.432], [-4.784, -0.0, -4.594], [-4.782, 3.239, -4.597], [-1.594, -0.001, -4.596], [-1.592, 3.238, -4.598], [-7.974, 0.0, -4.597], [-7.971, 3.239, -4.597], [-6.377, 2.599, -3.682], [-6.377, 0.642, -3.682], [-3.188, 2.599, -3.682], [-3.188, 0.642, -3.682], [0.0, 2.599, -3.682], [0.0, 0.642, -3.682], [-3.188, 0.002, -1.841], [-3.188, 3.239, -1.841], [0.0, 0.002, -1.841], [0.0, 3.239, -1.841], [-6.377, 0.002, -1.841], [-6.377, 3.239, -1.841], [-4.783, 2.599, -0.92], [-4.783, 0.642, -0.92], [-1.594, 2.599, -0.92], [-1.594, 0.642, -0.92], [-7.971, 2.599, -0.92], [-7.971, 0.642, -0.92], [-1.594, 0.002, 0.92], [-1.594, 3.239, 0.92], [-7.971, 0.002, 0.92], [-7.971, 3.239, 0.92], [-4.783, 0.002, 0.92], [-4.783, 3.239, 0.92], [-3.188, 2.599, 1.841], [-3.188, 0.642, 1.841], [0.0, 2.599, 1.841], [0.0, 0.642, 1.841], [-6.377, 2.599, 1.841], [-6.377, 0.642, 1.841], [0.0, 0.002, 3.682], [0.0, 3.239, 3.682], [-6.377, 0.002, 3.682], [-6.377, 3.239, 3.682], [-3.188, 0.002, 3.682], [-3.188, 3.239, 3.682], [-1.593, 2.597, 4.594], [-1.595, 0.642, 4.597], [-7.968, 2.598, 4.598], [-7.971, 0.643, 4.597], [-4.783, 2.597, 4.597], [-4.785, 0.642, 4.597], [-4.791, 5.192, 6.433], [-7.973, 5.198, 6.434], [-1.597, 5.196, 6.435], [-1.586, 3.24, 6.434], [-4.778, 3.236, 6.44], [-7.954, 3.241, 6.443], [-0.003, 0.648, 7.344], [-3.2, 0.638, 7.343], [-9.554, 2.599, 7.34], [-6.383, 0.638, 7.357], [-3.179, 2.59, 7.344], [-6.362, 2.592, 7.366], [-3.22, 5.183, 9.178], [-0.002, 5.214, 9.193], [-6.405, 5.197, 9.203], [-9.532, 3.266, 9.181], [-3.163, 3.235, 9.186], [-6.326, 3.237, 9.229], [-1.622, 0.665, 10.033], [-7.997, 0.683, 10.096], [-1.561, 2.613, 10.102], [-7.947, 2.614, 10.099], [-4.813, 0.602, 10.111], [-4.72, 2.54, 10.166], [-1.744, 0.259, 12.148], [-5.04, 4.9, 12.132], [-8.079, 0.428, 12.328], [-0.679, 2.971, 12.501], [-3.565, 2.623, 12.523], [-7.296, 3.083, 12.582], [-5.76, 1.412, 14.162], [-3.276, 5.031, 14.338], [-0.308, 0.919, 14.409], [-5.712, 4.067, 15.538], [-0.92, 3.687, 15.456], [-3.352, 2.347, 15.592], [-7.969, 2.495, 15.578], [-5.705, 1.391, 17.106], [-0.95, 1.362, 17.123], [-8.135, 4.998, 16.897], [-3.296, 4.876, 17.147], [-5.802, 4.012, 18.568], [-0.823, 4.015, 18.55], [-8.093, 2.33, 18.564], [-3.315, 2.31, 18.556], [-8.059, 5.001, 20.229], [-3.327, 4.869, 19.975], [-5.67, 1.353, 19.996], [-0.925, 1.392, 20.013]]}}, {"contact_face": "(100)", "contact_strains_percent": [5.7, 0.7], "area_angstrom2": 33.1, "formula": "Au17Ga32In8N32", "electron_barrier_eV": 1.41, "hole_barrier_eV": 1.74, "interface_energy_J_per_m2": 1.19, "k_mesh": [6, 4, 1], "largest_force_eV_per_angstrom": 0.112, "relaxation_settled": true, "thickest_mixed_layer_angstrom": 0.0, "contact_atoms": 25, "contact_atoms_over_3.6_angstrom_from_the_semiconductors": 17, "structure_from_the_learned_potential": {"lattice_angstrom": [[0.0, 5.194, 0.0], [-6.377, 0.0, 0.0], [0.143, 0.458, 37.334]], "species": ["In", "Au", "Au", "Au", "Au", "Au", "In", "In", "Ga", "Ga", "N", "N", "N", "N", "Ga", "Ga", "Ga", "Ga", "N", "N", "N", "N", "Ga", "Ga", "Ga", "N", "Ga", "N", "Ga", "N", "Ga", "N", "Ga", "N", "Ga", "N", "Ga", "N", "Ga", "N", "Ga", "N", "Ga", "N", "Ga", "N", "Ga", "N", "Ga", "N", "Ga", "N", "Ga", "N", "Ga", "N", "Ga", "Ga", "N", "N", "N", "N", "Ga", "Ga", "Ga", "Ga", "N", "N", "N", "N", "Ga", "Ga", "In", "In", "Au", "Au", "Au", "Au", "Au", "Au", "In", "In", "Au", "Au", "Au", "In", "Au", "Au", "Au"], "cartesian_positions_angstrom": [[-4.392, 5.098, -14.869], [-1.128, 4.86, -14.819], [-6.244, 2.257, -14.589], [-3.176, 2.546, -14.518], [-5.907, 0.177, -12.454], [-2.648, 0.513, -12.472], [-1.463, 3.06, -12.307], [-4.717, 2.705, -12.176], [-4.816, 5.169, -10.112], [-1.63, 5.195, -10.112], [-1.564, 3.247, -10.1], [-4.746, 3.227, -10.064], [-0.031, 0.645, -9.194], [-3.224, 0.639, -9.193], [-3.155, 2.588, -9.194], [-6.367, 2.594, -9.194], [-0.01, 5.186, -7.341], [-3.198, 5.184, -7.34], [-3.178, 3.23, -7.357], [-6.372, 3.232, -7.358], [-1.602, 0.636, -6.439], [-4.791, 0.636, -6.44], [-4.777, 2.593, -6.437], [-1.588, 2.593, -6.431], [-4.783, -0.0, -4.591], [-4.782, 3.237, -4.604], [-1.595, 0.0, -4.59], [-1.593, 3.238, -4.601], [0.0, 2.599, -3.682], [0.0, 0.642, -3.682], [-3.188, 2.599, -3.682], [-3.188, 0.642, -3.682], [-3.188, 0.002, -1.841], [-3.188, 3.239, -1.841], [0.0, 0.002, -1.841], [0.0, 3.239, -1.841], [-4.783, 2.599, -0.92], [-4.783, 0.642, -0.92], [-1.594, 2.599, -0.92], [-1.594, 0.642, -0.92], [-1.594, 0.002, 0.92], [-1.594, 3.239, 0.92], [-4.783, 0.002, 0.92], [-4.783, 3.239, 0.92], [-3.188, 2.599, 1.841], [-3.188, 0.642, 1.841], [0.0, 2.599, 1.841], [0.0, 0.642, 1.841], [0.0, 0.002, 3.682], [0.0, 3.239, 3.682], [-3.188, 0.002, 3.682], [-3.188, 3.239, 3.682], [-1.595, 2.6, 4.595], [-1.594, 0.644, 4.597], [-4.783, 2.6, 4.594], [-4.782, 0.644, 4.597], [-1.588, 5.201, 6.428], [-4.776, 5.199, 6.429], [-4.788, 3.242, 6.444], [-1.602, 3.244, 6.446], [-6.368, 0.646, 7.342], [-3.18, 0.644, 7.346], [-0.007, 2.6, 7.349], [-3.198, 2.597, 7.352], [-6.36, 5.203, 9.171], [-3.157, 5.202, 9.18], [-0.021, 3.254, 9.209], [-3.235, 3.248, 9.22], [-1.565, 0.701, 10.042], [-4.747, 0.609, 10.062], [-1.631, 2.635, 10.103], [-4.83, 2.538, 10.133], [-4.655, 4.925, 12.096], [-1.237, 0.482, 12.216], [-5.559, 2.449, 12.657], [-2.093, 3.182, 12.644], [-3.316, 1.08, 13.972], [-5.74, 2.295, 15.464], [-4.739, 4.826, 15.819], [-2.534, 2.995, 15.714], [-1.114, 0.138, 15.551], [-4.232, 1.917, 17.883], [-2.613, 4.69, 17.945], [-5.974, 4.435, 18.3], [-0.958, 1.939, 17.902], [-1.209, 3.582, 20.391], [-4.118, 3.641, 20.272], [-5.849, 1.253, 20.278], [-2.615, 1.097, 20.28]]}, "structure_relaxed_in_r2scan": {"lattice_angstrom": [[0.0, 5.194, 0.0], [-6.377, 0.0, 0.0], [0.219, 0.46, 37.307]], "species": ["In", "Au", "Au", "Au", "Au", "Au", "In", "In", "Ga", "Ga", "N", "N", "N", "N", "Ga", "Ga", "Ga", "Ga", "N", "N", "N", "N", "Ga", "Ga", "Ga", "N", "Ga", "N", "Ga", "N", "Ga", "N", "Ga", "N", "Ga", "N", "Ga", "N", "Ga", "N", "Ga", "N", "Ga", "N", "Ga", "N", "Ga", "N", "Ga", "N", "Ga", "N", "Ga", "N", "Ga", "N", "Ga", "Ga", "N", "N", "N", "N", "Ga", "Ga", "Ga", "Ga", "N", "N", "N", "N", "Ga", "Ga", "In", "In", "Au", "Au", "Au", "Au", "Au", "Au", "In", "In", "Au", "Au", "Au", "In", "Au", "Au", "Au"], "cartesian_positions_angstrom": [[-4.381, 5.127, -14.833], [-1.096, 4.901, -14.832], [-6.291, 2.302, -14.581], [-3.115, 2.544, -14.515], [-5.888, 0.209, -12.454], [-2.597, 0.536, -12.47], [-1.454, 3.108, -12.308], [-4.708, 2.739, -12.215], [-4.822, 5.168, -10.128], [-1.633, 5.197, -10.116], [-1.565, 3.247, -10.088], [-4.747, 3.222, -10.071], [-0.034, 0.642, -9.186], [-3.231, 0.637, -9.19], [-3.158, 2.586, -9.203], [-6.362, 2.59, -9.205], [-0.012, 5.183, -7.35], [-3.201, 5.181, -7.35], [-3.179, 3.229, -7.35], [-6.371, 3.231, -7.351], [-1.604, 0.636, -6.436], [-4.792, 0.635, -6.435], [-4.778, 2.592, -6.442], [-1.589, 2.592, -6.438], [-4.784, -0.002, -4.598], [-4.781, 3.236, -4.597], [-1.595, -0.002, -4.598], [-1.593, 3.237, -4.595], [0.0, 2.599, -3.682], [0.0, 0.642, -3.682], [-3.188, 2.599, -3.682], [-3.188, 0.642, -3.682], [-3.188, 0.002, -1.841], [-3.188, 3.239, -1.841], [0.0, 0.002, -1.841], [0.0, 3.239, -1.841], [-4.783, 2.599, -0.92], [-4.783, 0.642, -0.92], [-1.594, 2.599, -0.92], [-1.594, 0.642, -0.92], [-1.594, 0.002, 0.92], [-1.594, 3.239, 0.92], [-4.783, 0.002, 0.92], [-4.783, 3.239, 0.92], [-3.188, 2.599, 1.841], [-3.188, 0.642, 1.841], [0.0, 2.599, 1.841], [0.0, 0.642, 1.841], [0.0, 0.002, 3.682], [0.0, 3.239, 3.682], [-3.188, 0.002, 3.682], [-3.188, 3.239, 3.682], [-1.596, 2.599, 4.601], [-1.593, 0.644, 4.589], [-4.783, 2.597, 4.6], [-4.782, 0.643, 4.59], [-1.592, 5.2, 6.428], [-4.778, 5.198, 6.43], [-4.792, 3.241, 6.44], [-1.606, 3.243, 6.443], [-6.372, 0.648, 7.325], [-3.183, 0.645, 7.33], [-0.012, 2.598, 7.356], [-3.202, 2.595, 7.361], [-6.367, 5.208, 9.171], [-3.164, 5.207, 9.182], [-0.029, 3.257, 9.201], [-3.239, 3.252, 9.216], [-1.576, 0.7, 10.025], [-4.756, 0.62, 10.044], [-1.634, 2.632, 10.106], [-4.833, 2.548, 10.132], [-4.711, 4.954, 12.111], [-1.222, 0.481, 12.206], [-5.505, 2.451, 12.636], [-2.06, 3.158, 12.634], [-3.269, 1.034, 13.971], [-5.641, 2.253, 15.509], [-4.795, 4.81, 15.797], [-2.563, 3.005, 15.713], [-1.16, 0.2, 15.635], [-4.203, 1.904, 17.924], [-2.66, 4.636, 17.987], [-5.984, 4.421, 18.316], [-0.981, 1.953, 17.932], [-1.21, 3.569, 20.409], [-4.156, 3.681, 20.336], [-5.765, 1.248, 20.275], [-2.581, 1.104, 20.273]]}}], "notes_on_the_results": {"notes": ["the search could add or remove atoms at the chemical potentials given, as if from a reservoir, and the interface energy includes what that gained; had the two crystals been their only source, with pure elements left over, the same cells would give 1.26 J/m², or less if those elements reacted in turn"]}, "run_times": ["structure search with the learned potential PET-MAD, 2 runs (89 to 134 atoms): 295 to 432 s each on 16 vCPUs (Intel Xeon).", "r²SCAN relaxation in our DFT code, 2 runs (89 to 134 atoms): 99 to 369 s each on 16 vCPUs (Intel Xeon).", "r²SCAN single point in our DFT code (134 atoms): 863 s on 16 vCPUs (AMD EPYC).", "r²SCAN single point in our DFT code (89 atoms): 127 s on 16 vCPUs (Intel Xeon)."]}